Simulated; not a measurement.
{"formula": "TiS3", "space_group": "P2_1/m", "property": "the optical frequencies, with the atoms that move in each", "method": {"name": "lattice dynamics at Γ, starting from the crystal as relaxed in BEEF-vdW", "program": "VASP 6.6.1", "run_in": "BEEF-vdW", "as_run": ["VASP calculated the vibrations at Γ from displacements in BEEF-vdW, for the relaxed crystal."], "in_general": "The harmonic frequencies at the zone centre of the primitive cell are calculated in the ground state's own method and magnetic order, for a metal or an insulator. They leave out the longitudinal shift, anharmonicity and the rest of the zone, so they can't show that a crystal is stable. Against 15 or more crystals' measurements, r²SCAN's and HSE06's highest frequency was typically 2 or 3% off, more if soft. Our DFT code gives the force constants, or VASP the forces on displaced atoms, from which our own scripts take them. The scripts impose the crystal's symmetry and the acoustic sum rule, and find the modes."}, "notes": ["VASP calculated the vibrations at Γ from displacements in BEEF-vdW, for the relaxed crystal."], "values": {"lowest_optical_vibration_at_Γ_in_cm⁻¹": 76, "highest_vibration_at_Γ_without_the_longitudinal_shift_in_cm⁻¹": 558}, "structure": {"cell": {"a": 5.086, "b": 3.427, "c": 9.273, "beta": 96.78}, "sites": [["Ti", "2e", 0.219, 0.25, 0.3549], ["S", "2e", 0.0179, 0.25, 0.8084], ["S", "2e", 0.6171, 0.25, 0.81], ["S", "2e", 0.7395, 0.25, 0.4524]], "relaxed_in": "BEEF-vdW", "starting_structure": "a measured one from the Crystallography Open Database"}, "notes_on_the_results": {"notes": ["Optical vibrations at Γ in cm⁻¹, each with the element that has the largest share of its kinetic energy: 76 (82% S), 84 (100% S), 91 (100% S), 98 (93% S), 109 (70% S), 113 (66% S), 161 (71% S), 187 (97% S), 204 (100% S), 209 (96% S), 251 (66% Ti), 252 (67% Ti), 266 (98% S), 286 (86% S), 290 (69% S), 292 (65% S), 310 (56% Ti), 353 (50% S), 382 (51% Ti), 554 (98% S), 558 (98% S). In a polar crystal these are the transverse frequencies.", "Each element's frequency in cm⁻¹, if one of its atoms moved in every primitive cell, all in step, with the other atoms held, as a root mean square over sites and directions: Ti 250 and S 265. That leaves out the forces between an atom and its own copies, the nearest 3.4 Å away, so an atom that moved alone could be far faster. The root mean square of all the frequencies at Γ, with the three acoustic ones as zero, is 261 cm⁻¹."]}, "run_times": {"this_calculation": ["VASP, BEEF-vdW forces in one displaced cell for Γ phonons, 16 runs (8 atoms, 252 k-points): 2.4 to 9.9 min each on 16 vCPUs, summing to 72 min."]}}